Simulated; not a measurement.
{"formula": "CaAl7", "space_group": "Fm-3m", "property": "optical response and colour of a metal", "method": {"name": "r²SCAN", "program": "dft", "known_error": "In our tests on 21 metals, its reflectance near 633 nm missed the measured one by 4 percentage points in the median, but by 19 to 28 in copper, TiN and AuAl₂, and in an earlier test by 38 in VN."}, "notes": ["The spectrum is that of independent particles, without local fields or spin–orbit coupling. The free electrons' damping isn't calculated, but taken as 0.1 eV. The transitions between bands are smeared by 0.1 eV, and their lifetimes, which would smooth peaks and dips, are left out.", "A reflectance is a flat surface's at normal incidence, and the colour is that of its mirror reflection in daylight. They and ε are means over polarisations. The film is free-standing and has that mean ε, and the sunlight is AM1.5G. The sphere is far smaller than the wavelength, and a value for a range is a mean over photon energy.", "The lowest plasmon is taken as the first energy at which ε₁ rises through zero with an ε₂ under 2, or under 5 if that zero is sharp. The strongest peak of energy loss can lie far higher. Over 8 eV ε₁ often grazes zero, so the plasmon can be many eV wide, and another zero could have counted. Its energy hasn't been tested against measurement."], "structure": {"cell": {"a": 8.301}, "sites": [["Ca", "4a", 0, 0, 0], ["Al", "4b", 0.5, 0.5, 0.5], ["Al", "24d", 0, 0.25, 0.25]], "relaxed_in": "r²SCAN", "starting_structure": "a calculated one from the Alexandria database"}, "values": {"unscreened_plasma_energy_of_free_electrons_eV": 7.45, "lowest_plasmon_eV": 14.83, "interband_onset_eV": null, "reflectance_percent": {"450 nm": 84, "550 nm": 82, "633 nm": 82, "650 nm": 82}, "permittivity_at_633_nm": {"ε1": -38, "ε2": 34}, "interband_ε2": {"0.5 eV": 149, "0.75 eV": 58, "1 eV": 47, "1.25 eV": 63, "1.5 eV": 53, "2 eV": 31, "3 eV": 10, "5 eV": 2.7}, "plasmonic_quality_−ε1/ε2_at_633_nm": 1.1, "colour_CIELAB": {"L*": 93, "a*": 0, "b*": -1, "C*": 1}, "sunlight_absorbed_by_an_opaque_piece_percent": 18, "daylight_through_a_10_nm_film_percent": 10, "absorption_of_a_small_sphere_in_water_um2_per_um3": {"400 to 700 nm": 5.3, "700 to 1350 nm": 1.9}, "mean_interband_ε2_from_800_to_2500_nm": 64}, "ground_state": {"method": "r²SCAN", "program": "dft", "energy_above_hull_meV_per_atom": 147, "magnetic_order": "none"}, "notes_on_the_results": {"notes": ["With the transitions between bands, the lowest plasmon lies at 14.83 eV, where the mean ε₁ rises through zero and ε₂, with the free electrons' part, is 0.06.", "Up to 8 eV, the mean ε₂ of the transitions between bands has a local peak of 66 at 1.3 eV. It is already over 1 at 0.3 eV, the lowest energy that is looked at, so no onset is given. A clear window, in which it stays under 1 just above the plasmon, is looked for only where the plasmon lies under 5 eV.", "The absorption of a small sphere of it in water has no strong, clear peak between 0.5 and 5 eV, but rises to 63 μm² per μm³ by 5 eV. The sphere's plasmon needs ε₁ near −3.5 and a small ε₂."]}, "run_times": {"this_property": ["r²SCAN single point with independent-particle optics (8 atoms, 432 k-points, 66 bands, k·p interpolation between the k-points): 31 s on 4 vCPUs (Intel Xeon)."]}}